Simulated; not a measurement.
{"formula": "CdTe", "space_group": "Fm-3m", "property": "phonon spectrum", "method": {"name": "harmonic phonons by finite displacements in r²SCAN+rVV10", "program": "Our DFT code for the forces and phonopy 4.13 for the interpolation, with our own scripts for the force constants and sums", "known_error": "In our tests of r²SCAN, 11 of 136 crystals with a measured structure had an imaginary mode, and in 7 crystals whose lowest mode was at 20i to 73i cm⁻¹, VASP's lay within 9 cm⁻¹ of it."}, "notes": ["The force constants are from frozen waves at 8 distinct wavevectors, on a superlattice that is at least 17 Å across. The softest waves were calculated again with more k-points.", "The electrons are smeared by 0.15 eV, which weakens any anomaly that comes from the Fermi surface.", "The zone's boundary is listed only where a wave doubles the cell.", "In a metal an imaginary mode can depend on the functional: in our test on a compound without moments, one of about 70i cm⁻¹ in r²SCAN was a real 75 in PBEsol.", "The k-points can move a metal's low modes far: in our tests a denser mesh raised one by half in one metal, and made a large imaginary one real in another.", "The dispersion's lines are in the reciprocal axes of the conventional cell, and run from Γ up to the wave that doubles the primitive cell. A point with * is interpolated, which is least sure for the lowest branches, and can make a real mode imaginary.", "A negative frequency is an imaginary one.", "The values leave out spin–orbit coupling."], "caution": "Some of these results are doubtful; see the notes after them.", "values": {"has_imaginary_modes": true, "most_imaginary_frequency_cm-1": -24, "most_imaginary_at": "L", "highest_frequency_cm-1": 130, "optical_frequencies_at_gamma_cm-1": [78, 78, 78], "frequencies_at_zone_boundary_cm-1": {"L": [-24, -24, 82, 82, 121, 121], "X": [30, 30, 48, 102, 102, 127]}, "dispersion_cm-1": {"(ζ, 0, 0)": {"ζ = 0": [0, 0, 0, 78, 78, 78], "ζ = 1/4*": [21, 21, 52, 83, 83, 90], "ζ = 1/2": [30, 30, 88, 92, 92, 99], "ζ = 3/4*": [29, 29, 75, 99, 99, 116], "ζ = 1": [30, 30, 48, 102, 102, 127]}, "(ζ, ζ, 0)": {"ζ = 0": [0, 0, 0, 78, 78, 78], "ζ = 1/4*": [30, 30, 65, 70, 87, 108], "ζ = 5/12*": [-15, 42, 78, 93, 99, 116], "ζ = 1/2": [-13, 44, 81, 101, 106, 112], "ζ = 3/4*": [46, 50, 73, 87, 113, 121], "ζ = 1": [30, 30, 48, 102, 102, 127]}, "(ζ, ζ, ζ)": {"ζ = 0": [0, 0, 0, 78, 78, 78], "ζ = 1/8*": [24, 24, 42, 76, 76, 97], "ζ = 1/4": [35, 35, 72, 72, 76, 122], "ζ = 3/8*": [13, 13, 78, 78, 102, 130], "ζ = 1/2": [-24, -24, 82, 82, 121, 121]}}, "density_of_states": {"bin_width_cm-1": 10, "percent_of_modes": [0, 1, 3, 8, 12, 6, 5, 14, 10, 12, 9, 9, 8, 0], "percent_imaginary": 1.2}, "mean_frequency_cm-1": null, "zero_point_energy_meV_per_atom": null, "vibrational_entropy_J_per_K_mol_atoms": null, "isochoric_heat_capacity_J_per_K_mol_atoms": null}, "measured": ["Measured on CdTe (F-43m): highest zone-centre phonon 141 cm⁻¹ (Raman scattering)."], "structure": {"cell": {"a": 6.044}, "sites": [["Cd", "4a", 0, 0, 0], ["Te", "4b", 0.5, 0.5, 0.5]], "relaxed_in": "r²SCAN+rVV10", "starting_structure": "a calculated one from the Materials Project"}, "ground_state": {"method": "r²SCAN+rVV10", "program": "our DFT code", "energy_above_hull_meV_per_atom": 119, "magnetic_order": "none"}, "notes_on_the_results": {"notes": ["There are imaginary modes at 2 of the 8 wavevectors that were calculated. The lowest calculated mode is 24i cm⁻¹ at L. It has 100% of its kinetic energy on Te, and moves the atoms mostly across the wavevector. Te moves furthest. So the crystal, as calculated, would probably distort at 0 K, unless zero-point motion prevents it. Heat can make such a structure stable, which harmonic phonons can't show.", "The sums over the modes don't count as values, since they need every mode to be real. With every imaginary mode, which is 1.2% of all, taken as a real one of the same size, the sums over the zone give a mean frequency of 77 cm⁻¹, a zero-point energy of 14.3 meV per atom, and at 298 K an entropy of 52.4 and a heat capacity of 24.6 J/(K·mol of atoms).", "The remaining notes are on the crystal's structure and ground state.", "The crystal lies 119 meV per atom above another structure of this formula, a measured one (COD 9008840) in space group F-43m."]}, "run_times": {"this_property": ["Our DFT code, r²SCAN+rVV10 single point, 2 runs (2 atoms): 9 s (16×16×16 k-mesh) and 19 s (24×24×24 k-mesh) on 4 vCPUs (AMD EPYC).", "Our DFT code, r²SCAN+rVV10 single point, 13 runs: from 20 s (2 atoms, 16×16×16 k-mesh) to 2.8 min (8 atoms, 3,456 k-points) on 16 vCPUs (AMD EPYC), summing to 14 min.", "phonopy, phonon spectrum and thermal properties from given force constants (2 atoms): 1 s on 4 vCPUs (AMD EPYC).", "phonopy, phonon density of states from given force constants (2 atoms): 2 s on 4 vCPUs (AMD EPYC).", "phonopy, phonon dispersion from given force constants (2 atoms): 2 s on 4 vCPUs (AMD EPYC).", "Together these used 3.9 vCPU-hours."]}}